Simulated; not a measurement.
{"formula": "CsCeGeS4", "space_group": "P2_1/m", "property": "refractive index and optical absorption", "method": {"name": "r²SCAN+rVV10 by independent particles, moved to HSE06's gap, without excitons, local fields, phonons or spin–orbit coupling", "program": "dft", "known_error": "We have no test on magnets, and in our tests on 54 other crystals with direct gaps over 1.2 eV, it missed the refractive index measured below the gap by 3% on average."}, "notes": ["Spin–orbit coupling, which is left out, splits a partly filled f shell, and may change the gap and this spectrum markedly.", "The onsets share the error of HSE06's gap. We have no test on such magnets, and in our tests on 44 magnetic insulators of 3d metals HSE06 missed the measured gap by 0.7 eV on average.", "The remaining notes are on the crystal's structure and ground state.", "r²SCAN leaves the 4f electron of trivalent Ce at the Fermi level, which can make an insulator a metal. A partly filled 4f shell has several states in r²SCAN, and a calculation can end in one that is up to 0.1 eV per atom above the lowest.", "r²SCAN+rVV10 can choose the wrong magnetic order, or give one to a crystal that really has none."], "caution": "Some of these results are doubtful; see the notes after them.", "values": {"refractive_index_at_long_wavelengths": 2.03, "electronic_permittivity": 4.12, "refractive_index_at_589_nm": 2.08, "refractive_index_at_589_nm_by_polarisation": {"at 32° from c": 2.04, "along b": 2.07, "at 13° from a": 2.11}, "birefringence_at_long_wavelengths": 0.064, "birefringence_at_589_nm": 0.073, "abbe_number": 31, "onset_of_direct_absorption_at_1_per_μm_eV": 3.44, "onset_above_band_gap_eV": 0.18, "onset_of_direct_absorption_at_10_per_μm_eV": 5.55, "direct_absorption_at_589_nm_per_μm": 0, "efficiency_of_an_ideal_solar_cell_0.5_μm_thick_by_direct_absorption_percent": 0.5}, "structure": {"cell": {"a": 6.571, "b": 6.722, "c": 9.408, "beta": 108.88}, "sites": [["Cs", "2e", 0.2334, 0.25, 0.4375], ["Ce", "2e", 0.2646, 0.25, 0.9503], ["Ge", "2e", 0.7074, 0.25, 0.8261], ["S", "2e", 0.9038, 0.25, 0.6776], ["S", "2e", 0.9106, 0.25, 0.0657], ["S", "4f", 0.4861, 0.5067, 0.7923]], "relaxed_in": "r²SCAN+rVV10", "starting_structure": "a calculated one from the Alexandria database"}, "ground_state": {"method": "r²SCAN+rVV10", "program": "dft", "energy_above_hull_meV_per_atom": 6, "magnetic_order": "antiferromagnetic"}, "notes_on_the_results": {"notes": ["Every transition is moved up by 2.43 eV, which makes the least direct gap 3.44 eV, as in HSE06. The band gap in HSE06 is 3.26 eV, and without phonons nothing is absorbed between the two.", "The transition across r²SCAN+rVV10's least direct gap is forbidden or nearly so: its Kane energy 2|p|²/m is under 0.01 eV. The first transition at that point whose mean Kane energy is 1 eV or more lies 2.79 eV higher.", "Some polarisation reaches 1 per μm at 3.44 eV, and each has done so by 4.23 eV. But they don't all reach it at once until 4.78 eV.", "Up to 10 eV, the mean ε₂, smoothed by 0.1 eV, has a peak of 8.7 at 9.0 eV.", "The shift exceeds the gap that it corrects, so the strength of the absorption near the edge is uncertain. Where that absorption is strong, the index is uncertain too, even at long wavelengths. In a magnet one shift for all transitions is crude, and those within an ion's own shell, which colour many such crystals, are missing. r²SCAN+rVV10 misplaces the f levels of Ce, so the transitions from or to them are unreliable.", "The remaining notes are on the crystal's structure and ground state.", "The crystal lies 6 meV per atom above another structure of this formula, one built by analogy with a form of CsSmGeS₄, in space group P2_12_12_1.", "Beside the open 4f shell of trivalent Ce, the gap in r²SCAN+rVV10 usually opens at the 4f levels, and one of this size was typically a third of HSE06's in our tests."]}, "run_times": {"this_property": ["HSE06 single point with band energies (28 atoms, 12 k-points, bands at 5 k-points, spin-polarised): 45 min on 32 vCPUs (Intel Xeon).", "r²SCAN+rVV10 single point with independent-particle optics, with its SCF unconverged, 2 runs (28 atoms, 48 k-points, 187 empty bands, spin-polarised): 16 to 24 min each on 16 vCPUs (Intel Xeon).", "r²SCAN+rVV10 single point with independent-particle optics (28 atoms, 48 k-points, 187 empty bands, k·p interpolation between the k-points, spin-polarised): 55 min on 32 vCPUs (Intel Xeon).", "r²SCAN+rVV10 single point with independent-particle optics (28 atoms, 48 k-points, 1 k-point for the optics, 91 empty bands, spin-polarised): 27 min on 16 vCPUs (Intel Xeon).", "Together these used 71 vCPU-hours."]}}